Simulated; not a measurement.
{"series": "interstitial O in a stack of amorphous Al₂O₃ on amorphous InGa₃Zn₂O₈, by its depth at interface 1, amorphous InGa₃Zn₂O₈ under amorphous Al₂O₃", "what_changes": "its depth, and with it the local bonds and strain, and the potential of any built-in field, which in a glass is an accident of this small cell", "about": "These values are gathered from the members' own records, and the series may have further members that aren't given here. A pair of members is compared in the methods that have both. The methods disagree on it if two put it in opposite orders, each by more than any stated margin, and it's otherwise too close to tell if one is within that margin. Signs are counted likewise. A percentage is null where the mean size is within the margin. Agreement between methods doesn't show that they're right.", "quantities": [{"quantity": "the formation energy of charge +1, in eV, with atoms exchanged with their elements and the Fermi level at the valence edge of amorphous InGa₃Zn₂O₈"}, {"quantity": "the level +1/0, in eV over the valence edge of amorphous InGa₃Zn₂O₈", "methods_and_checks": ["Plane-wave PAW DFT, with waves that fade out about a cutoff of 510 eV and end at 561, the one k-point (¼, ¼, ¼) and 0.01 eV of Gaussian smearing. The meta-GGA r²SCAN and the screened hybrid HSE06 each relaxed all the atoms, at a fixed lattice. Each cell is a periodic stack of 200 to 350 atoms or so, and a charge's images are corrected for in a model of layered dielectrics. Each charge has the lowest form that a search found near that site with the charge kept at the defect. Where a level lies outside the stack's gap, one of its charges is only metastable, and may lie several eV over a form that gives its carrier to the bands. A layer's band edges are calculated apart, in the same functional on a k-mesh, and lined up by the potential at its inner atoms. They are the bulk material's, and lack a thin layer's confinement, though a monolayer's are those of the lone sheet. A crystal's have r²SCAN's shift from spin–orbit coupling, which nothing else has, and a glass's lie in the tails of its bands. Against 10 measured levels of dangling bonds at Si and SiC under SiO₂, HSE06 was 0.58 eV off on average (28% of the gap). That failed our check, as it did no better between like cases than predicting no change. On Si its +1/0 levels were on average 0.31 eV too low (28%), and its 0/−1 levels 0.13 eV too high (12%). On SiC those of a C adatom over a second-layer C, which may not be the measured centre, were 2.01 eV too high (62%). Against 46 measured levels of main-group defects in bulk crystals, placed in the middle of such stacks' channels, HSE06 gave a value for 43, and was 0.13 eV off on average (7% of the gap). That missed our marks, but beat predicting no change between like cases. Against 24 measured levels of transition metals placed likewise, HSE06 was 0.18 eV off on average (13% of the gap). That passed our check. Against 9 measured levels in insulators, which are less surely assigned, HSE06 gave a value for 7, and was 0.54 eV off on average (8% of the insulator's calculated gap), mostly too low. That missed our marks, but beat predicting no change between like cases. Against 36 measured valence offsets at insulators, HSE06 was 0.73 eV off on average (36% of their size), mostly too low. That missed our marks, but beat predicting no change between like cases. HSE06's isotropic hyperfine couplings were a median of 22% from 9 measured ones. That missed our marks, but beat predicting no change between like cases."], "members": [{"member": "in charge +1, 6.5 Å into the amorphous InGa₃Zn₂O₈ from interface 2, amorphous InGa₃Zn₂O₈ over amorphous Al₂O₃; in charge 0, 6.9 Å into the amorphous InGa₃Zn₂O₈ from interface 2, amorphous InGa₃Zn₂O₈ over amorphous Al₂O₃ (started beside O224)", "note": "In charge 0 the atoms ended in different forms in HSE06 and r²SCAN, so part of their difference is one of structure. In HSE06's charge −1 and −2 the stack has rebonded well beyond the defect, and an atom over 5 Å away has moved by over 1 Å. Its energy and levels include that rearrangement. In HSE06's charge −1 and −2 the added atom has displaced one of the stack's own, which leaves O110 as the interstitial. A cell of twice the area moves HSE06's energy of charge −1 by +0.17 eV, so the values aren't converged to better than that.", "HSE06": 1.56, "TASK": 0.88}, {"member": "in charge +1, 1.6 Å into the amorphous InGa₃Zn₂O₈ from interface 1, amorphous InGa₃Zn₂O₈ under amorphous Al₂O₃; in charge 0, 2.2 Å into the amorphous InGa₃Zn₂O₈ from interface 1, amorphous InGa₃Zn₂O₈ under amorphous Al₂O₃ (started beside O216)", "note": "In HSE06 these two charges are never the lowest together. In HSE06's charge 0 the stack has rebonded well beyond the defect, and an atom over 5 Å away has moved by over 1 Å. Its energy and levels include that rearrangement. In a cell of twice the area, charge +2 relaxed to other bonds, which is part of its change there. In HSE06's charge 0 the atoms that have moved or rebonded reach nearly or right across the cell, so that form may need its own periodic images. A cell of twice the area gave no check of it.", "r²SCAN": 0.48}, {"member": "in charge +1, 1.9 Å into the amorphous InGa₃Zn₂O₈ from interface 1, amorphous InGa₃Zn₂O₈ under amorphous Al₂O₃; in charge 0, 1.9 Å into the amorphous InGa₃Zn₂O₈ from interface 1, amorphous InGa₃Zn₂O₈ under amorphous Al₂O₃ (started beside O253)", "note": "In HSE06 these atoms have left their sites in the clean stack, by up to 1.7 Å: in charge −2, O138. The energies and levels of such a charge include that rearrangement. In charge −1 and −2 the atoms ended in different forms in HSE06 and r²SCAN, so part of their difference is one of structure. In HSE06's charge −2 the stack has rebonded well beyond the defect, and an atom over 5 Å away has moved by over 1 Å. Its energy and levels include that rearrangement. In HSE06's charge +1, 0 and −2 the added atom has pushed one of the stack's own over 2 Å away. The place given is the added atom's, and the trap may lie several Å from it.", "HSE06": 1.63, "TASK": 0.57}, {"member": "in charge +1, 1.4 Å into the amorphous InGa₃Zn₂O₈ from interface 1, amorphous InGa₃Zn₂O₈ under amorphous Al₂O₃; in charge 0, 0.8 Å into the amorphous InGa₃Zn₂O₈ from interface 1, amorphous InGa₃Zn₂O₈ under amorphous Al₂O₃ (started beside O134)", "note": "In HSE06 these atoms have left their sites in the clean stack, by up to 1.5 Å: in charge −1, O84. The energies and levels of such a charge include that rearrangement. In HSE06's charge −2 the stack has rebonded well beyond the defect, and an atom over 5 Å away has moved by over 1 Å. Its energy and levels include that rearrangement. In HSE06's charge −1 and −2 the added atom has displaced one of the stack's own, which leaves O84 or O102 as the interstitial. A cell of twice the area moves HSE06's energy of charge −2 by +0.17 eV, so the values aren't converged to better than that.", "HSE06": 1.69, "HISS": 2.34, "TASK": 0.71, "r²SCAN": 0.71}, {"member": "in charge +1, 0.2 Å into the amorphous InGa₃Zn₂O₈ from interface 1, amorphous InGa₃Zn₂O₈ under amorphous Al₂O₃; in charge 0, 0.2 Å into the amorphous InGa₃Zn₂O₈ from interface 1, amorphous InGa₃Zn₂O₈ under amorphous Al₂O₃ (started beside O101)", "note": "In HSE06 these atoms have left their sites in the clean stack, by up to 1.9 Å: in charge +2, Zn44; in charge +1, Zn44 and Zn53. The energies and levels of such a charge include that rearrangement. In charge 0 the atoms ended in different forms in HSE06 and r²SCAN, so part of their difference is one of structure. In HSE06's charge 0 the added atom has pushed one of the stack's own over 2 Å away. The place given is the added atom's, and the trap may lie several Å from it.", "r²SCAN": 0.8}, {"member": "in charge +1, 0.0 Å into the amorphous InGa₃Zn₂O₈ from interface 1, amorphous InGa₃Zn₂O₈ under amorphous Al₂O₃; in charge 0, 0.2 Å into the amorphous Al₂O₃ from interface 1, amorphous InGa₃Zn₂O₈ under amorphous Al₂O₃ (started beside O117)", "note": "In charge 0 the atoms ended in different forms in HSE06 and r²SCAN, so part of their difference is one of structure.", "HSE06": 1.75, "HISS": 2.29, "TASK": 0.93, "r²SCAN": 0.73}]}, {"quantity": "the level +2/+1, in eV over the valence edge of amorphous InGa₃Zn₂O₈", "methods_and_checks": ["Plane-wave PAW DFT, with waves that fade out about a cutoff of 510 eV and end at 561, the one k-point (¼, ¼, ¼) and 0.01 eV of Gaussian smearing. The meta-GGA r²SCAN and the screened hybrid HSE06 each relaxed all the atoms, at a fixed lattice. Each cell is a periodic stack of 200 to 350 atoms or so, and a charge's images are corrected for in a model of layered dielectrics. Each charge has the lowest form that a search found near that site with the charge kept at the defect. Where a level lies outside the stack's gap, one of its charges is only metastable, and may lie several eV over a form that gives its carrier to the bands. A layer's band edges are calculated apart, in the same functional on a k-mesh, and lined up by the potential at its inner atoms. They are the bulk material's, and lack a thin layer's confinement, though a monolayer's are those of the lone sheet. A crystal's have r²SCAN's shift from spin–orbit coupling, which nothing else has, and a glass's lie in the tails of its bands. Against 10 measured levels of dangling bonds at Si and SiC under SiO₂, HSE06 was 0.58 eV off on average (28% of the gap). That failed our check, as it did no better between like cases than predicting no change. On Si its +1/0 levels were on average 0.31 eV too low (28%), and its 0/−1 levels 0.13 eV too high (12%). On SiC those of a C adatom over a second-layer C, which may not be the measured centre, were 2.01 eV too high (62%). Against 46 measured levels of main-group defects in bulk crystals, placed in the middle of such stacks' channels, HSE06 gave a value for 43, and was 0.13 eV off on average (7% of the gap). That missed our marks, but beat predicting no change between like cases. Against 24 measured levels of transition metals placed likewise, HSE06 was 0.18 eV off on average (13% of the gap). That passed our check. Against 9 measured levels in insulators, which are less surely assigned, HSE06 gave a value for 7, and was 0.54 eV off on average (8% of the insulator's calculated gap), mostly too low. That missed our marks, but beat predicting no change between like cases. Against 36 measured valence offsets at insulators, HSE06 was 0.73 eV off on average (36% of their size), mostly too low. That missed our marks, but beat predicting no change between like cases. HSE06's isotropic hyperfine couplings were a median of 22% from 9 measured ones. That missed our marks, but beat predicting no change between like cases."], "members": [{"member": "in charge +2, 6.9 Å into the amorphous InGa₃Zn₂O₈ from interface 2, amorphous InGa₃Zn₂O₈ over amorphous Al₂O₃; in charge +1, 6.5 Å into the amorphous InGa₃Zn₂O₈ from interface 2, amorphous InGa₃Zn₂O₈ over amorphous Al₂O₃ (started beside O224)", "note": "In charge 0 the atoms ended in different forms in HSE06 and r²SCAN, so part of their difference is one of structure. In HSE06's charge −1 and −2 the stack has rebonded well beyond the defect, and an atom over 5 Å away has moved by over 1 Å. Its energy and levels include that rearrangement. In HSE06's charge −1 and −2 the added atom has displaced one of the stack's own, which leaves O110 as the interstitial. A cell of twice the area moves HSE06's energy of charge −1 by +0.17 eV, so the values aren't converged to better than that.", "HSE06": 1.2, "HISS": 1.62, "r²SCAN": 0.22}, {"member": "in charge +2, 1.9 Å into the amorphous InGa₃Zn₂O₈ from interface 1, amorphous InGa₃Zn₂O₈ under amorphous Al₂O₃; in charge +1, 1.6 Å into the amorphous InGa₃Zn₂O₈ from interface 1, amorphous InGa₃Zn₂O₈ under amorphous Al₂O₃ (started beside O216)", "note": "In HSE06 these two charges are never the lowest together. In HSE06's charge 0 the stack has rebonded well beyond the defect, and an atom over 5 Å away has moved by over 1 Å. Its energy and levels include that rearrangement. In a cell of twice the area, charge +2 relaxed to other bonds, which is part of its change there. In HSE06's charge 0 the atoms that have moved or rebonded reach nearly or right across the cell, so that form may need its own periodic images. A cell of twice the area gave no check of it.", "TASK": 0.29}, {"member": "in charge +2, 0.3 Å into the amorphous InGa₃Zn₂O₈ from interface 1, amorphous InGa₃Zn₂O₈ under amorphous Al₂O₃; in charge +1, 0.2 Å into the amorphous InGa₃Zn₂O₈ from interface 1, amorphous InGa₃Zn₂O₈ under amorphous Al₂O₃ (started beside O101)", "note": "In HSE06 these atoms have left their sites in the clean stack, by up to 1.9 Å: in charge +2, Zn44; in charge +1, Zn44 and Zn53. The energies and levels of such a charge include that rearrangement. In charge 0 the atoms ended in different forms in HSE06 and r²SCAN, so part of their difference is one of structure. In HSE06's charge 0 the added atom has pushed one of the stack's own over 2 Å away. The place given is the added atom's, and the trap may lie several Å from it.", "HSE06": 1.16, "HISS": 1.65, "TASK": 0.34, "r²SCAN": 0.28}]}, {"quantity": "the formation energy of charge 0, in eV, with atoms exchanged with their elements"}, {"quantity": "the formation energy of charge +2, in eV, with atoms exchanged with their elements and the Fermi level at the valence edge of amorphous InGa₃Zn₂O₈"}, {"quantity": "the level 0/−1, in eV over the valence edge of amorphous InGa₃Zn₂O₈", "methods_and_checks": ["Plane-wave PAW DFT, with waves that fade out about a cutoff of 510 eV and end at 561, the one k-point (¼, ¼, ¼) and 0.01 eV of Gaussian smearing. The meta-GGA r²SCAN and the screened hybrid HSE06 each relaxed all the atoms, at a fixed lattice. Each cell is a periodic stack of 200 to 350 atoms or so, and a charge's images are corrected for in a model of layered dielectrics. Each charge has the lowest form that a search found near that site with the charge kept at the defect. Where a level lies outside the stack's gap, one of its charges is only metastable, and may lie several eV over a form that gives its carrier to the bands. A layer's band edges are calculated apart, in the same functional on a k-mesh, and lined up by the potential at its inner atoms. They are the bulk material's, and lack a thin layer's confinement, though a monolayer's are those of the lone sheet. A crystal's have r²SCAN's shift from spin–orbit coupling, which nothing else has, and a glass's lie in the tails of its bands. Against 10 measured levels of dangling bonds at Si and SiC under SiO₂, HSE06 was 0.58 eV off on average (28% of the gap). That failed our check, as it did no better between like cases than predicting no change. On Si its +1/0 levels were on average 0.31 eV too low (28%), and its 0/−1 levels 0.13 eV too high (12%). On SiC those of a C adatom over a second-layer C, which may not be the measured centre, were 2.01 eV too high (62%). Against 46 measured levels of main-group defects in bulk crystals, placed in the middle of such stacks' channels, HSE06 gave a value for 43, and was 0.13 eV off on average (7% of the gap). That missed our marks, but beat predicting no change between like cases. Against 24 measured levels of transition metals placed likewise, HSE06 was 0.18 eV off on average (13% of the gap). That passed our check. Against 9 measured levels in insulators, which are less surely assigned, HSE06 gave a value for 7, and was 0.54 eV off on average (8% of the insulator's calculated gap), mostly too low. That missed our marks, but beat predicting no change between like cases. Against 36 measured valence offsets at insulators, HSE06 was 0.73 eV off on average (36% of their size), mostly too low. That missed our marks, but beat predicting no change between like cases. HSE06's isotropic hyperfine couplings were a median of 22% from 9 measured ones. That missed our marks, but beat predicting no change between like cases."], "members": [{"member": "in charge 0, 6.9 Å into the amorphous InGa₃Zn₂O₈ from interface 2, amorphous InGa₃Zn₂O₈ over amorphous Al₂O₃; in charge −1, 3.8 Å into the amorphous InGa₃Zn₂O₈ from interface 1, amorphous InGa₃Zn₂O₈ under amorphous Al₂O₃ (started beside O224)", "note": "In HSE06 these two charges are never the lowest together. In charge 0 the atoms ended in different forms in HSE06 and r²SCAN, so part of their difference is one of structure. In HSE06's charge −1 and −2 the stack has rebonded well beyond the defect, and an atom over 5 Å away has moved by over 1 Å. Its energy and levels include that rearrangement. In HSE06's charge −1 and −2 the added atom has displaced one of the stack's own, which leaves O110 as the interstitial. A cell of twice the area moves HSE06's energy of charge −1 by +0.17 eV, so the values aren't converged to better than that.", "HSE06": 1.98, "HISS": 2.74, "r²SCAN": 0.7}, {"member": "in charge 0, 1.9 Å into the amorphous InGa₃Zn₂O₈ from interface 1, amorphous InGa₃Zn₂O₈ under amorphous Al₂O₃; in charge −1, 3.0 Å into the amorphous InGa₃Zn₂O₈ from interface 1, amorphous InGa₃Zn₂O₈ under amorphous Al₂O₃ (started beside O253)", "note": "In HSE06 these two charges are never the lowest together. In HSE06 these atoms have left their sites in the clean stack, by up to 1.7 Å: in charge −2, O138. The energies and levels of such a charge include that rearrangement. In charge −1 and −2 the atoms ended in different forms in HSE06 and r²SCAN, so part of their difference is one of structure. In HSE06's charge −2 the stack has rebonded well beyond the defect, and an atom over 5 Å away has moved by over 1 Å. Its energy and levels include that rearrangement. In HSE06's charge +1, 0 and −2 the added atom has pushed one of the stack's own over 2 Å away. The place given is the added atom's, and the trap may lie several Å from it.", "HSE06": 2.63, "HISS": 3.21}, {"member": "in charge 0, 2.2 Å into the amorphous InGa₃Zn₂O₈ from interface 1, amorphous InGa₃Zn₂O₈ under amorphous Al₂O₃; in charge −1, 1.3 Å into the amorphous InGa₃Zn₂O₈ from interface 1, amorphous InGa₃Zn₂O₈ under amorphous Al₂O₃ (started beside O216)", "note": "In HSE06 these two charges are never the lowest together. In HSE06's charge 0 the stack has rebonded well beyond the defect, and an atom over 5 Å away has moved by over 1 Å. Its energy and levels include that rearrangement. In a cell of twice the area, charge +2 relaxed to other bonds, which is part of its change there. In HSE06's charge 0 the atoms that have moved or rebonded reach nearly or right across the cell, so that form may need its own periodic images. A cell of twice the area gave no check of it.", "HSE06": 2.46, "HISS": 3.44}, {"member": "in charge 0, 0.8 Å into the amorphous InGa₃Zn₂O₈ from interface 1, amorphous InGa₃Zn₂O₈ under amorphous Al₂O₃; in charge −1, 2.2 Å into the amorphous InGa₃Zn₂O₈ from interface 1, amorphous InGa₃Zn₂O₈ under amorphous Al₂O₃ (started beside O134)", "note": "In HSE06 these two charges are never the lowest together. In HSE06 these atoms have left their sites in the clean stack, by up to 1.5 Å: in charge −1, O84. The energies and levels of such a charge include that rearrangement. In HSE06's charge −2 the stack has rebonded well beyond the defect, and an atom over 5 Å away has moved by over 1 Å. Its energy and levels include that rearrangement. In HSE06's charge −1 and −2 the added atom has displaced one of the stack's own, which leaves O84 or O102 as the interstitial. A cell of twice the area moves HSE06's energy of charge −2 by +0.17 eV, so the values aren't converged to better than that.", "HSE06": 2.72}, {"member": "in charge 0, 0.2 Å into the amorphous Al₂O₃ from interface 1, amorphous InGa₃Zn₂O₈ under amorphous Al₂O₃; in charge −1, 1.7 Å into the amorphous InGa₃Zn₂O₈ from interface 1, amorphous InGa₃Zn₂O₈ under amorphous Al₂O₃ (started beside O117)", "note": "In HSE06 these two charges are never the lowest together. In charge 0 the atoms ended in different forms in HSE06 and r²SCAN, so part of their difference is one of structure.", "HSE06": 2.59, "HISS": 3.1, "TASK": 1.15, "r²SCAN": 1.39}, {"member": "in charge 0, 0.2 Å into the amorphous InGa₃Zn₂O₈ from interface 1, amorphous InGa₃Zn₂O₈ under amorphous Al₂O₃; in charge −1, 1.3 Å into the amorphous InGa₃Zn₂O₈ from interface 1, amorphous InGa₃Zn₂O₈ under amorphous Al₂O₃ (started beside O101)", "note": "In HSE06 these two charges are never the lowest together. In HSE06 these atoms have left their sites in the clean stack, by up to 1.9 Å: in charge +2, Zn44; in charge +1, Zn44 and Zn53. The energies and levels of such a charge include that rearrangement. In charge 0 the atoms ended in different forms in HSE06 and r²SCAN, so part of their difference is one of structure. In HSE06's charge 0 the added atom has pushed one of the stack's own over 2 Å away. The place given is the added atom's, and the trap may lie several Å from it.", "r²SCAN": 0.77}, {"member": "in charge 0, 2.4 Å into the amorphous Al₂O₃ from interface 1, amorphous InGa₃Zn₂O₈ under amorphous Al₂O₃; in charge −1, 3.0 Å into the amorphous Al₂O₃ from interface 1, amorphous InGa₃Zn₂O₈ under amorphous Al₂O₃ (started beside O229)", "note": "In HSE06 these two charges are never the lowest together.", "HSE06": 2.64, "HISS": 3.29, "TASK": 1.3, "r²SCAN": 1.48}, {"member": "in charge 0, 5.4 Å into the amorphous Al₂O₃ from interface 1, amorphous InGa₃Zn₂O₈ under amorphous Al₂O₃; in charge −1, 4.6 Å into the amorphous Al₂O₃ from interface 1, amorphous InGa₃Zn₂O₈ under amorphous Al₂O₃ (started beside O79)", "note": "In HSE06 these two charges are never the lowest together.", "HSE06": 2.67, "HISS": 3.32, "r²SCAN": 1.52}]}, {"quantity": "the level 0/−2, in eV over the valence edge of amorphous InGa₃Zn₂O₈", "methods_and_checks": ["Plane-wave PAW DFT, with waves that fade out about a cutoff of 510 eV and end at 561, the one k-point (¼, ¼, ¼) and 0.01 eV of Gaussian smearing. The meta-GGA r²SCAN and the screened hybrid HSE06 each relaxed all the atoms, at a fixed lattice. Each cell is a periodic stack of 200 to 350 atoms or so, and a charge's images are corrected for in a model of layered dielectrics. Each charge has the lowest form that a search found near that site with the charge kept at the defect. Where a level lies outside the stack's gap, one of its charges is only metastable, and may lie several eV over a form that gives its carrier to the bands. A layer's band edges are calculated apart, in the same functional on a k-mesh, and lined up by the potential at its inner atoms. They are the bulk material's, and lack a thin layer's confinement, though a monolayer's are those of the lone sheet. A crystal's have r²SCAN's shift from spin–orbit coupling, which nothing else has, and a glass's lie in the tails of its bands. Against 10 measured levels of dangling bonds at Si and SiC under SiO₂, HSE06 was 0.58 eV off on average (28% of the gap). That failed our check, as it did no better between like cases than predicting no change. On Si its +1/0 levels were on average 0.31 eV too low (28%), and its 0/−1 levels 0.13 eV too high (12%). On SiC those of a C adatom over a second-layer C, which may not be the measured centre, were 2.01 eV too high (62%). Against 46 measured levels of main-group defects in bulk crystals, placed in the middle of such stacks' channels, HSE06 gave a value for 43, and was 0.13 eV off on average (7% of the gap). That missed our marks, but beat predicting no change between like cases. Against 24 measured levels of transition metals placed likewise, HSE06 was 0.18 eV off on average (13% of the gap). That passed our check. Against 9 measured levels in insulators, which are less surely assigned, HSE06 gave a value for 7, and was 0.54 eV off on average (8% of the insulator's calculated gap), mostly too low. That missed our marks, but beat predicting no change between like cases. Against 36 measured valence offsets at insulators, HSE06 was 0.73 eV off on average (36% of their size), mostly too low. That missed our marks, but beat predicting no change between like cases. HSE06's isotropic hyperfine couplings were a median of 22% from 9 measured ones. That missed our marks, but beat predicting no change between like cases."], "members": [{"member": "in charge 0, 6.9 Å into the amorphous InGa₃Zn₂O₈ from interface 2, amorphous InGa₃Zn₂O₈ over amorphous Al₂O₃; in charge −2, 3.8 Å into the amorphous InGa₃Zn₂O₈ from interface 1, amorphous InGa₃Zn₂O₈ under amorphous Al₂O₃ (started beside O224)", "note": "In charge 0 the atoms ended in different forms in HSE06 and r²SCAN, so part of their difference is one of structure. In HSE06's charge −1 and −2 the stack has rebonded well beyond the defect, and an atom over 5 Å away has moved by over 1 Å. Its energy and levels include that rearrangement. In HSE06's charge −1 and −2 the added atom has displaced one of the stack's own, which leaves O110 as the interstitial. A cell of twice the area moves HSE06's energy of charge −1 by +0.17 eV, so the values aren't converged to better than that.", "HSE06": 1.66, "HISS": 2.25, "TASK": 0.4}, {"member": "in charge 0, 1.9 Å into the amorphous InGa₃Zn₂O₈ from interface 1, amorphous InGa₃Zn₂O₈ under amorphous Al₂O₃; in charge −2, 1.8 Å into the amorphous InGa₃Zn₂O₈ from interface 1, amorphous InGa₃Zn₂O₈ under amorphous Al₂O₃ (started beside O253)", "note": "In HSE06 these atoms have left their sites in the clean stack, by up to 1.7 Å: in charge −2, O138. The energies and levels of such a charge include that rearrangement. In charge −1 and −2 the atoms ended in different forms in HSE06 and r²SCAN, so part of their difference is one of structure. In HSE06's charge −2 the stack has rebonded well beyond the defect, and an atom over 5 Å away has moved by over 1 Å. Its energy and levels include that rearrangement. In HSE06's charge +1, 0 and −2 the added atom has pushed one of the stack's own over 2 Å away. The place given is the added atom's, and the trap may lie several Å from it.", "HSE06": 1.98, "HISS": 2.44}, {"member": "in charge 0, 2.2 Å into the amorphous InGa₃Zn₂O₈ from interface 1, amorphous InGa₃Zn₂O₈ under amorphous Al₂O₃; in charge −2, 1.3 Å into the amorphous InGa₃Zn₂O₈ from interface 1, amorphous InGa₃Zn₂O₈ under amorphous Al₂O₃ (started beside O216)", "note": "In HSE06's charge 0 the stack has rebonded well beyond the defect, and an atom over 5 Å away has moved by over 1 Å. Its energy and levels include that rearrangement. In a cell of twice the area, charge +2 relaxed to other bonds, which is part of its change there. In HSE06's charge 0 the atoms that have moved or rebonded reach nearly or right across the cell, so that form may need its own periodic images. A cell of twice the area gave no check of it.", "HSE06": 2.06, "HISS": 2.78, "TASK": 0.68}, {"member": "in charge 0, 0.8 Å into the amorphous InGa₃Zn₂O₈ from interface 1, amorphous InGa₃Zn₂O₈ under amorphous Al₂O₃; in charge −2, 2.5 Å into the amorphous InGa₃Zn₂O₈ from interface 1, amorphous InGa₃Zn₂O₈ under amorphous Al₂O₃ (started beside O134)", "note": "In HSE06 these atoms have left their sites in the clean stack, by up to 1.5 Å: in charge −1, O84. The energies and levels of such a charge include that rearrangement. In HSE06's charge −2 the stack has rebonded well beyond the defect, and an atom over 5 Å away has moved by over 1 Å. Its energy and levels include that rearrangement. In HSE06's charge −1 and −2 the added atom has displaced one of the stack's own, which leaves O84 or O102 as the interstitial. A cell of twice the area moves HSE06's energy of charge −2 by +0.17 eV, so the values aren't converged to better than that.", "HISS": 2.62, "r²SCAN": 1.12}, {"member": "in charge 0, 0.2 Å into the amorphous Al₂O₃ from interface 1, amorphous InGa₃Zn₂O₈ under amorphous Al₂O₃; in charge −2, 1.7 Å into the amorphous InGa₃Zn₂O₈ from interface 1, amorphous InGa₃Zn₂O₈ under amorphous Al₂O₃ (started beside O117)", "note": "In charge 0 the atoms ended in different forms in HSE06 and r²SCAN, so part of their difference is one of structure.", "HSE06": 2.22, "HISS": 2.79, "r²SCAN": 1.21}, {"member": "in charge 0, 0.2 Å into the amorphous InGa₃Zn₂O₈ from interface 1, amorphous InGa₃Zn₂O₈ under amorphous Al₂O₃; in charge −2, 1.3 Å into the amorphous InGa₃Zn₂O₈ from interface 1, amorphous InGa₃Zn₂O₈ under amorphous Al₂O₃ (started beside O101)", "note": "In HSE06 these atoms have left their sites in the clean stack, by up to 1.9 Å: in charge +2, Zn44; in charge +1, Zn44 and Zn53. The energies and levels of such a charge include that rearrangement. In charge 0 the atoms ended in different forms in HSE06 and r²SCAN, so part of their difference is one of structure. In HSE06's charge 0 the added atom has pushed one of the stack's own over 2 Å away. The place given is the added atom's, and the trap may lie several Å from it.", "HSE06": 1.87, "HISS": 2.51, "TASK": 0.56}, {"member": "in charge 0, 2.4 Å into the amorphous Al₂O₃ from interface 1, amorphous InGa₃Zn₂O₈ under amorphous Al₂O₃; in charge −2, 3.3 Å into the amorphous Al₂O₃ from interface 1, amorphous InGa₃Zn₂O₈ under amorphous Al₂O₃ (started beside O229)", "HSE06": 2.35, "HISS": 2.96, "r²SCAN": 1.39}, {"member": "in charge 0, 5.4 Å into the amorphous Al₂O₃ from interface 1, amorphous InGa₃Zn₂O₈ under amorphous Al₂O₃; in charge −2, 4.9 Å into the amorphous Al₂O₃ from interface 1, amorphous InGa₃Zn₂O₈ under amorphous Al₂O₃ (started beside O79)", "HSE06": 1.98, "HISS": 2.49}]}, {"quantity": "the formation energy of charge −1, in eV, with atoms exchanged with their elements and the Fermi level at the valence edge of amorphous InGa₃Zn₂O₈"}, {"quantity": "the level −1/−2, in eV over the valence edge of amorphous InGa₃Zn₂O₈", "methods_and_checks": ["Plane-wave PAW DFT, with waves that fade out about a cutoff of 510 eV and end at 561, the one k-point (¼, ¼, ¼) and 0.01 eV of Gaussian smearing. The meta-GGA r²SCAN and the screened hybrid HSE06 each relaxed all the atoms, at a fixed lattice. Each cell is a periodic stack of 200 to 350 atoms or so, and a charge's images are corrected for in a model of layered dielectrics. Each charge has the lowest form that a search found near that site with the charge kept at the defect. Where a level lies outside the stack's gap, one of its charges is only metastable, and may lie several eV over a form that gives its carrier to the bands. A layer's band edges are calculated apart, in the same functional on a k-mesh, and lined up by the potential at its inner atoms. They are the bulk material's, and lack a thin layer's confinement, though a monolayer's are those of the lone sheet. A crystal's have r²SCAN's shift from spin–orbit coupling, which nothing else has, and a glass's lie in the tails of its bands. Against 10 measured levels of dangling bonds at Si and SiC under SiO₂, HSE06 was 0.58 eV off on average (28% of the gap). That failed our check, as it did no better between like cases than predicting no change. On Si its +1/0 levels were on average 0.31 eV too low (28%), and its 0/−1 levels 0.13 eV too high (12%). On SiC those of a C adatom over a second-layer C, which may not be the measured centre, were 2.01 eV too high (62%). Against 46 measured levels of main-group defects in bulk crystals, placed in the middle of such stacks' channels, HSE06 gave a value for 43, and was 0.13 eV off on average (7% of the gap). That missed our marks, but beat predicting no change between like cases. Against 24 measured levels of transition metals placed likewise, HSE06 was 0.18 eV off on average (13% of the gap). That passed our check. Against 9 measured levels in insulators, which are less surely assigned, HSE06 gave a value for 7, and was 0.54 eV off on average (8% of the insulator's calculated gap), mostly too low. That missed our marks, but beat predicting no change between like cases. Against 36 measured valence offsets at insulators, HSE06 was 0.73 eV off on average (36% of their size), mostly too low. That missed our marks, but beat predicting no change between like cases. HSE06's isotropic hyperfine couplings were a median of 22% from 9 measured ones. That missed our marks, but beat predicting no change between like cases."], "members": [{"member": "in charge −1, 3.8 Å into the amorphous InGa₃Zn₂O₈ from interface 1, amorphous InGa₃Zn₂O₈ under amorphous Al₂O₃; in charge −2, 3.8 Å into the amorphous InGa₃Zn₂O₈ from interface 1, amorphous InGa₃Zn₂O₈ under amorphous Al₂O₃ (started beside O224)", "note": "In HSE06 these two charges are never the lowest together. In charge 0 the atoms ended in different forms in HSE06 and r²SCAN, so part of their difference is one of structure. In HSE06's charge −1 and −2 the stack has rebonded well beyond the defect, and an atom over 5 Å away has moved by over 1 Å. Its energy and levels include that rearrangement. In HSE06's charge −1 and −2 the added atom has displaced one of the stack's own, which leaves O110 as the interstitial. A cell of twice the area moves HSE06's energy of charge −1 by +0.17 eV, so the values aren't converged to better than that.", "HSE06": 1.34, "HISS": 1.76, "TASK": 0.49, "r²SCAN": 0.61}, {"member": "in charge −1, 3.0 Å into the amorphous InGa₃Zn₂O₈ from interface 1, amorphous InGa₃Zn₂O₈ under amorphous Al₂O₃; in charge −2, 1.8 Å into the amorphous InGa₃Zn₂O₈ from interface 1, amorphous InGa₃Zn₂O₈ under amorphous Al₂O₃ (started beside O253)", "note": "In HSE06 these two charges are never the lowest together. In HSE06 these atoms have left their sites in the clean stack, by up to 1.7 Å: in charge −2, O138. The energies and levels of such a charge include that rearrangement. In charge −1 and −2 the atoms ended in different forms in HSE06 and r²SCAN, so part of their difference is one of structure. In HSE06's charge −2 the stack has rebonded well beyond the defect, and an atom over 5 Å away has moved by over 1 Å. Its energy and levels include that rearrangement. In HSE06's charge +1, 0 and −2 the added atom has pushed one of the stack's own over 2 Å away. The place given is the added atom's, and the trap may lie several Å from it."}, {"member": "in charge −1, 2.2 Å into the amorphous InGa₃Zn₂O₈ from interface 1, amorphous InGa₃Zn₂O₈ under amorphous Al₂O₃; in charge −2, 2.5 Å into the amorphous InGa₃Zn₂O₈ from interface 1, amorphous InGa₃Zn₂O₈ under amorphous Al₂O₃ (started beside O134)", "note": "In HSE06 these two charges are never the lowest together. In HSE06 these atoms have left their sites in the clean stack, by up to 1.5 Å: in charge −1, O84. The energies and levels of such a charge include that rearrangement. In HSE06's charge −2 the stack has rebonded well beyond the defect, and an atom over 5 Å away has moved by over 1 Å. Its energy and levels include that rearrangement. In HSE06's charge −1 and −2 the added atom has displaced one of the stack's own, which leaves O84 or O102 as the interstitial. A cell of twice the area moves HSE06's energy of charge −2 by +0.17 eV, so the values aren't converged to better than that.", "HSE06": 1.45, "TASK": 0.42, "r²SCAN": 0.64}, {"member": "in charge −1, 1.7 Å into the amorphous InGa₃Zn₂O₈ from interface 1, amorphous InGa₃Zn₂O₈ under amorphous Al₂O₃; in charge −2, 1.7 Å into the amorphous InGa₃Zn₂O₈ from interface 1, amorphous InGa₃Zn₂O₈ under amorphous Al₂O₃ (started beside O117)", "note": "In HSE06 these two charges are never the lowest together. In charge 0 the atoms ended in different forms in HSE06 and r²SCAN, so part of their difference is one of structure.", "r²SCAN": 1.03}, {"member": "in charge −1, 1.3 Å into the amorphous InGa₃Zn₂O₈ from interface 1, amorphous InGa₃Zn₂O₈ under amorphous Al₂O₃; in charge −2, 1.3 Å into the amorphous InGa₃Zn₂O₈ from interface 1, amorphous InGa₃Zn₂O₈ under amorphous Al₂O₃ (started beside O101)", "note": "In HSE06 these two charges are never the lowest together. In HSE06 these atoms have left their sites in the clean stack, by up to 1.9 Å: in charge +2, Zn44; in charge +1, Zn44 and Zn53. The energies and levels of such a charge include that rearrangement. In charge 0 the atoms ended in different forms in HSE06 and r²SCAN, so part of their difference is one of structure. In HSE06's charge 0 the added atom has pushed one of the stack's own over 2 Å away. The place given is the added atom's, and the trap may lie several Å from it.", "HSE06": 1.72, "HISS": 2.19, "r²SCAN": 0.84}, {"member": "in charge −1, 1.3 Å into the amorphous InGa₃Zn₂O₈ from interface 1, amorphous InGa₃Zn₂O₈ under amorphous Al₂O₃; in charge −2, 1.3 Å into the amorphous InGa₃Zn₂O₈ from interface 1, amorphous InGa₃Zn₂O₈ under amorphous Al₂O₃ (started beside O216)", "note": "In HSE06 these two charges are never the lowest together. In HSE06's charge 0 the stack has rebonded well beyond the defect, and an atom over 5 Å away has moved by over 1 Å. Its energy and levels include that rearrangement. In a cell of twice the area, charge +2 relaxed to other bonds, which is part of its change there. In HSE06's charge 0 the atoms that have moved or rebonded reach nearly or right across the cell, so that form may need its own periodic images. A cell of twice the area gave no check of it.", "HSE06": 1.66, "HISS": 2.13, "TASK": 0.71, "r²SCAN": 0.88}, {"member": "in charge −1, 3.0 Å into the amorphous Al₂O₃ from interface 1, amorphous InGa₃Zn₂O₈ under amorphous Al₂O₃; in charge −2, 3.3 Å into the amorphous Al₂O₃ from interface 1, amorphous InGa₃Zn₂O₈ under amorphous Al₂O₃ (started beside O229)", "note": "In HSE06 these two charges are never the lowest together.", "HSE06": 2.07, "HISS": 2.62, "TASK": 1.37, "r²SCAN": 1.3}, {"member": "in charge −1, 4.6 Å into the amorphous Al₂O₃ from interface 1, amorphous InGa₃Zn₂O₈ under amorphous Al₂O₃; in charge −2, 4.9 Å into the amorphous Al₂O₃ from interface 1, amorphous InGa₃Zn₂O₈ under amorphous Al₂O₃ (started beside O79)", "note": "In HSE06 these two charges are never the lowest together.", "HSE06": 1.28, "HISS": 1.66, "TASK": 0.29, "r²SCAN": 0.5}]}, {"quantity": "the formation energy of charge −2, in eV, with atoms exchanged with their elements and the Fermi level at the valence edge of amorphous InGa₃Zn₂O₈"}]}